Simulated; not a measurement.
{"formula": "MgCdGeCl6", "space_group": "P4_2nm", "property": "relaxed structure and formation energy", "method": {"name": "r²SCAN+rVV10", "program": "dft"}, "notes": ["A learned potential took the relaxation's first steps, and DFT finished it. No distortion of lower symmetry was looked for, except any that an order of spins or orbitals brings, so the crystal may be unstable against one.", "The hull is built from a list of measured and predicted phases of these elements, in the same method. Most of those were relaxed by a learned potential and then loosely by DFT, which in a few left the potential's cell as it was.", "A label such as Cl1 counts that element's sites, in the structure's order.", "The formation energy is relative to hcp Mg, hcp Cd, diamond Ge and Cl₂ molecules.", "Our list of phases has no other structure of this formula, so none was compared.", "The gap of a halide in r²SCAN+rVV10 is typically 25 to 35% too narrow, by our tests."], "values": {"formation_energy_eV_per_atom": -1.486, "energy_above_hull_meV_per_atom": 55, "cohesive_energy_eV_per_atom": 3.16, "band_gap_eV": 3.62, "gap_is_direct": false, "least_direct_gap_eV": 3.66, "density_g_per_cm3": 3.22, "volume_Å3_per_atom": 24.16, "magnetic_order": "none", "dimensions_of_bonding": 3, "is_polar": true, "nearest_neighbours_Å": {"Mg–Cl": 2.5, "Cd–Cl": 2.61, "Ge–Cl": 2.63}, "neighbours": {"Mg": "6 Cl (4 at 2.50 and 2 at 2.53 Å) [MgCl₆ octahedron, angles 83 to 96°]", "Cd": "6 Cl (4 at 2.61 and 2 at 2.64 Å) [CdCl₆ octahedron, angles 79 to 97°]", "Ge": "6 Cl (2 at 2.63, 2 at 2.66 and 2 at 2.67 Å) [GeCl₆ octahedron, angles 80 to 98°]", "Cl1": "1 Mg at 2.50 Å, 1 Cd at 2.61 Å and 1 Ge at 2.66 Å", "Cl2": "1 Mg at 2.50 Å, 1 Ge at 2.63 Å and 1 Cd at 2.64 Å", "Cl3": "1 Mg at 2.53 Å, 1 Cd at 2.61 Å and 1 Ge at 2.67 Å"}, "shortest_distances_of_other_pairs_Å": {"Mg–Ge": 3.86, "Cd–Ge": 3.88, "Mg–Cd": 3.89}, "lowest_mixture_of_other_formulas": [{"formula": "CdCl2", "space_group": "R-3m", "share_of_atoms": 0.333, "formation_energy_eV_per_atom": -1.429, "structure_is_from": "the Materials Project"}, {"formula": "MgCl2", "space_group": "R-3m", "share_of_atoms": 0.333, "formation_energy_eV_per_atom": -2.229, "structure_is_from": "the Materials Project"}, {"formula": "GeCl4", "space_group": "P2_1/c", "share_of_atoms": 0.278, "formation_energy_eV_per_atom": -1.155, "structure_is_from": "the Materials Project"}, {"formula": "Ge", "share_of_atoms": 0.056}], "energy_above_that_mixture_meV_per_atom": 55}, "structure": {"cell": {"a": 6.116, "c": 11.626}, "sites": [["Mg", "2a", 0, 0, 0], ["Cd", "2a", 0, 0, 0.3342], ["Ge", "2a", 0, 0, 0.6677], ["Cl", "4c", 0.1923, 0.1923, 0.1608], ["Cl", "4c", 0.1944, 0.1944, 0.8412], ["Cl", "4c", 0.2079, 0.2079, 0.4974]], "relaxed_in": "r²SCAN+rVV10", "before_relaxation": {"source": "a calculated one from the Alexandria database", "space_group": "P4_2nm", "cell": {"a": 6.226, "c": 11.765}, "sites": [["Mg", "2a", 0, 0, 0], ["Cd", "2a", 0, 0, 0.3344], ["Ge", "2a", 0, 0, 0.6679], ["Cl", "4c", 0.1908, 0.1908, 0.1604], ["Cl", "4c", 0.192, 0.192, 0.8417], ["Cl", "4c", 0.206, 0.206, 0.4984]]}}, "notes_on_the_results": {"notes": ["Through its 6 Cl, Mg shares edges with 1 Cd and 1 Ge, and corners with 4 Cd and 4 Ge. Through its 6 Cl, Cd shares edges with 1 Mg and 1 Ge, and corners with 4 Mg and 4 Ge. Through its 6 Cl, Ge shares edges with 1 Mg and 1 Cd, and corners with 4 Mg and 4 Cd.", "No moments survive from a start with parallel spins.", "The band gap is indirect, from R to a point near k = (0.27, 0.27, 0). The least direct gap lies at a point near k = (0.25, 0.25, 0.5). Here k is in the reciprocal axes of the conventional cell."], "on_the_method": {"known_error": "On compounds with a large volume per atom in our tests, it missed measured formation enthalpies by 0.06 eV per atom and volumes by 1.7% on average. Its competing phases and elements may have used any of our builds. Put on one zero, their energies agreed within 0.13 meV per atom in nine of ten, but about one magnetic run in fifty ended in another state."}}, "run_times": {"relaxation_and_ground_state": ["The learned potential PET-MAD, first guess at the structure, which DFT may not use (18 atoms): 10 s on 4 vCPUs (Intel Xeon).", "r²SCAN+rVV10 single point, 2 runs (18 atoms): 34 s (100 k-points) and 38 s (32 k-points, spin-polarised) on 4 vCPUs (Intel Xeon).", "r²SCAN+rVV10 relaxation (18 atoms, 32 k-points, 4 steps): 10 s on 16 vCPUs (Intel Xeon).", "r²SCAN+rVV10 single point with band energies, 2 runs (18 atoms, 32 k-points): 8 s (bands at 31 k-points) and 10 s (bands at 26 k-points) on 16 vCPUs.", "r²SCAN+rVV10 single point with band energies (18 atoms, 32 k-points, bands at 8 k-points): 22 s on 4 vCPUs (Intel Xeon).", "Together these used 14 vCPU-minutes."]}}